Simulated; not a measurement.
{"formula": "KCaBeF5", "space_group": "C2/c", "property": "relaxed structure and formation energy", "method": {"name": "r²SCAN", "program": "dft", "known_error": "On oxides and halides in our tests, it missed measured formation enthalpies by 0.07 eV per atom and volumes by 1% on average. Its competing phases and elements may have used any of our builds. Put on one zero, their energies agreed within 0.13 meV per atom in nine of ten, but about one magnetic run in fifty ended in another state."}, "notes": ["A learned potential took the relaxation's first steps, and DFT finished it. No distortion of lower symmetry was looked for, except any that an order of spins or orbitals brings, so the crystal may be unstable against one.", "The hull is built from a list of measured and predicted phases of these elements, in the same method. Most of those were relaxed by a learned potential and then loosely by DFT, which in a few left the potential's cell as it was.", "A label such as F1 counts that element's sites, in the structure's order.", "The formation energy is relative to bcc K, fcc Ca, hcp Be and F₂ molecules.", "Our list of phases has no other structure of this formula, so none was compared.", "The gap of a halide in r²SCAN is typically 25 to 35% too narrow, by our tests."], "values": {"formation_energy_eV_per_atom": -3.651, "energy_above_hull_meV_per_atom": 64, "cohesive_energy_eV_per_atom": 5.04, "band_gap_eV": 7.75, "gap_is_direct": false, "least_direct_gap_eV": 7.78, "density_g_per_cm3": 2.51, "volume_Å3_per_atom": 15.16, "magnetic_order": "none", "dimensions_of_bonding": 3, "is_polar": false, "nearest_neighbours_Å": {"Be–F": 1.57, "Ca–F": 2.14, "K–F": 2.45}, "neighbours": {"K": "7 F (5 at 2.45 to 2.69 and 2 at 3.15 Å) [2 more F at 3.53 Å]", "Ca": "6 F (2 at 2.14, 2 at 2.30 and 2 at 2.31 Å) [CaF₆ octahedron, angles 83 to 97°]", "Be": "4 F at 1.57 Å [BeF₄ tetrahedron]", "F1": "2 Ca at 2.14 Å (135° apart) and 1 K at 2.45 Å", "F2": "1 Be at 1.57 Å, 1 Ca at 2.30 Å and 2 K at 2.69 and 3.15 Å", "F3": "1 Be at 1.57 Å, 1 Ca at 2.31 Å and 1 K at 2.64 Å"}, "shortest_distances_of_other_pairs_Å": {"K–Be": 3.26, "Ca–Be": 3.56, "K–Ca": 3.6, "Ca–Ca": 3.95}, "lowest_mixture_of_other_formulas": [{"formula": "K2BeF4", "space_group": "Pnma", "share_of_atoms": 0.438, "formation_energy_eV_per_atom": -3.322, "structure_is_from": "the Materials Project"}, {"formula": "CaBeF4", "space_group": "I4_1/amd", "share_of_atoms": 0.375, "formation_energy_eV_per_atom": -3.906, "structure_is_from": "OQMD"}, {"formula": "CaF2", "space_group": "Fm-3m", "share_of_atoms": 0.188, "formation_energy_eV_per_atom": -4.245, "structure_is_from": "the Materials Project"}], "energy_above_that_mixture_meV_per_atom": 64}, "structure": {"cell": {"a": 7.037, "b": 9.499, "c": 7.9, "beta": 113.31}, "sites": [["K", "4e", 0, 0.3452, 0.25], ["Ca", "4a", 0, 0, 0], ["Be", "4e", 0, 0.6883, 0.25], ["F", "4e", 0, 0.087, 0.25], ["F", "8f", 0.0957, 0.2154, 0.6425], ["F", "8f", 0.1672, 0.4102, 0.8903]], "relaxed_in": "r²SCAN", "before_relaxation": {"source": "a calculated one from the Alexandria database", "space_group": "C2/c", "cell": {"a": 7.127, "b": 9.582, "c": 8.058, "beta": 112.84}, "sites": [["K", "4e", 0, 0.3434, 0.25], ["Ca", "4a", 0, 0, 0], ["Be", "4e", 0, 0.6881, 0.25], ["F", "4e", 0, 0.0837, 0.25], ["F", "8f", 0.0924, 0.2163, 0.6399], ["F", "8f", 0.1686, 0.4113, 0.8851]]}}, "notes_on_the_results": {"notes": ["Through its 6 F, Ca shares corners with 2 Ca (Ca–F–Ca 135°) and 4 Be. Through its 4 F, Be shares corners with 4 Ca. That count leaves out K.", "No moments survive from a start with parallel spins.", "The band gap is indirect, from a point near k = (0.5, 0.29, −0.14) to Γ. The least direct gap lies at Γ. Here k is in the reciprocal axes of the conventional cell."]}, "run_times": {"relaxation_and_ground_state": ["The learned potential PET-MAD, first guess at the structure, which DFT may not use (16 atoms): 11 s on 4 vCPUs (AMD EPYC).", "r²SCAN single point (16 atoms, 45 k-points, spin-polarised): 28 s on 4 vCPUs (Intel Xeon).", "r²SCAN single point (16 atoms, 160 k-points): 7 s on 16 vCPUs (Intel Xeon).", "r²SCAN relaxation (16 atoms, 45 k-points, 4 steps): 8 s on 16 vCPUs (Intel Xeon).", "r²SCAN single point with band energies (16 atoms, 45 k-points, bands at 109 k-points): 10 s on 16 vCPUs (Intel Xeon).", "r²SCAN single point with band energies (16 atoms, 45 k-points, bands at 32 k-points): 19 s on 4 vCPUs (Intel Xeon).", "Together these used 11 vCPU-minutes."]}}